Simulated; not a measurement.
{"formula": "ScIn2Se4", "space_group": "R-3m", "property": "relaxed structure and formation energy", "method": {"name": "r²SCAN+rVV10", "program": "dft", "known_error": "On layered crystals in our tests, it missed measured formation enthalpies by 0.08 eV per atom and volumes by 1.9% on average. Its competing phases and elements may have used any of our builds. Put on one zero, their energies agreed within 0.13 meV per atom in nine of ten, but about one magnetic run in fifty ended in another state."}, "notes": ["A learned potential took the relaxation's first steps, and DFT finished it. No distortion of lower symmetry was looked for, except any that an order of spins or orbitals brings, so the crystal may be unstable against one.", "The hull is built from a list of measured and predicted phases of these elements, in the same method. Most of those were relaxed by a learned potential and then loosely by DFT, which in a few left the potential's cell as it was.", "In our tests the cohesive energies of 22 transition metals missed by 0.4 eV per atom on average, and a compound carries its elements' errors in proportion.", "The states at the Fermi level are averaged over about 0.1 eV.", "A label such as Se1 counts that element's sites, in the structure's order.", "The formation energy is relative to hcp Sc (ferromagnetic in r²SCAN+rVV10, unlike the real metal; the moments lower that metal by about 40 meV per Sc atom), fcc In and trigonal Se.", "Our list of phases has no other structure of this formula, so none was compared."], "structure": {"cell": {"a": 4.036, "c": 40.732}, "sites": [["Sc", "3a", 0, 0, 0], ["In", "6c", 0, 0, 0.2337], ["Se", "6c", 0, 0, 0.1299], ["Se", "6c", 0, 0, 0.2981]], "relaxed_in": "r²SCAN+rVV10", "before_relaxation": {"source": "a calculated one from the Alexandria database", "space_group": "R-3m", "cell": {"a": 4.104, "c": 41.777}, "sites": [["Sc", "3a", 0, 0, 0], ["In", "6c", 0, 0, 0.2353], ["Se", "6c", 0, 0, 0.1276], ["Se", "6c", 0, 0, 0.2992]]}}, "values": {"formation_energy_eV_per_atom": -1.026, "energy_above_hull_meV_per_atom": 107, "cohesive_energy_eV_per_atom": 3.93, "band_gap_eV": 0.0, "states_at_fermi_level_per_eV_per_atom": 0.53, "unenhanced_sommerfeld_coefficient_mJ_per_K2_per_mol_of_atoms": 1.24, "density_g_per_cm3": 5.12, "volume_Å3_per_atom": 27.36, "magnetic_order": "none", "list_of_orders": [{"order": "parallel spins", "energy_meV_per_magnetic_atom": -1.7}, {"order": "no moments", "energy_meV_per_magnetic_atom": 0}], "dimensions_of_bonding": 2, "is_polar": false, "nearest_neighbours_Å": {"In–Se": 2.63, "Sc–Se": 2.74}, "neighbours": {"Sc": "6 Se at 2.74 Å [ScSe₆ octahedron, angles 85 to 95°]", "In": "4 Se (1 at 2.63 and 3 at 2.64 Å) [InSe₄ tetrahedron, angles 100 to 118°]", "Se1": "3 In at 2.64 Å", "Se2": "1 In at 2.63 Å and 3 Sc at 2.74 Å"}, "lowest_mixture_of_other_formulas": [{"formula": "Sc2Se3", "space_group": "Fddd", "share_of_atoms": 0.357, "formation_energy_eV_per_atom": -1.976, "structure_is_from": "the Materials Project"}, {"formula": "In2Se3", "space_group": "I4_1/amd", "share_of_atoms": 0.357, "formation_energy_eV_per_atom": -0.674, "structure_is_by_analogy": true}, {"formula": "InSe", "space_group": "R3m", "share_of_atoms": 0.286, "formation_energy_eV_per_atom": -0.654, "structure_is_from": "the Materials Project"}], "energy_above_that_mixture_meV_per_atom": 107}, "notes_on_the_results": {"notes": ["Through its 6 Se, Sc shares edges with 6 Sc, and corners with 6 In. Through its 4 Se, In shares corners with 3 Sc and 6 In (In–Se–In 100°).", "The strongest bonds, judged by their lengths, form layers, and the shortest contact between those is Se–Se at 3.80 Å.", "This is the lowest state found from six collinear starts. The list's distances and energies, per Sc, are from rougher runs with fewer k-points, on the structure relaxed from parallel spins. With the two compared states relaxed and with the full k-points, the lowest of them loses its moments."]}, "run_times": {"relaxation_and_ground_state": ["The learned potential PET-MAD, first guess at the structure, which DFT may not use (7 atoms): 15 s on 4 vCPUs (Intel Xeon).", "r²SCAN+rVV10 single point, 6 runs (7 atoms): from 7 s (200 k-points, light settings) to 12 s (196 k-points, spin-polarised, light settings) on 4 vCPUs (AMD EPYC), summing to 60 s.", "r²SCAN+rVV10 single point, 3 runs (14 atoms, spin-polarised, light settings): from 9 s to 13 s (both of those: 100 k-points) on 16 vCPUs (AMD EPYC), summing to 33 s.", "r²SCAN+rVV10 relaxation, 7 runs (7 atoms): from 12 s (432 k-points, 5 steps) to 24 s (432 k-points, spin-polarised, 5 steps) on 16 vCPUs (AMD EPYC), summing to 2.3 min.", "r²SCAN+rVV10 single point with band energies (7 atoms, 256 k-points, bands at 111 k-points): 11 s on 16 vCPUs (AMD EPYC).", "Together these used 54 vCPU-minutes."]}}